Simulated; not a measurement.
{"formula": "Ba4Y2Cu5FeO14", "space_group": "Cmmm", "property": "relaxed structure and formation energy", "method": {"name": "r²SCAN+U (U = 2.5 eV on Fe)", "program": "dft", "known_error": "On oxides and halides with a U in our tests, it missed measured formation enthalpies by 0.03 eV per atom and volumes by 1% on average. Its competing phases and elements may have used any of our builds. Put on one zero, their energies agreed within 0.13 meV per atom in nine of ten, but about one magnetic run in fifty ended in another state."}, "notes": ["The hull is built from a list of measured and predicted phases of these elements, in the same method. Most of those were relaxed by a learned potential and then loosely by DFT, which in a few left the potential's cell as it was.", "The energies of the metals with a U, and of O₂, F₂ and Cl₂, each have a shift that is fitted to measured formation enthalpies.", "The states at the Fermi level are averaged over about 0.1 eV.", "A label such as Cu1 counts that element's sites, in the structure's order.", "r²SCAN binds monovalent Cu in oxides too weakly against divalent Cu and the metal, by about 0.1 eV for each Cu atom in our test against measurement. So it makes Cu₂O unstable against CuO and Cu, though the real one is stable.", "r²SCAN+U can choose the wrong magnetic order, or give one to a crystal that really has none."], "caution": "Some of these results are doubtful; see the notes after them.", "values": {"formation_energy_eV_per_atom": -2.205, "energy_above_hull_meV_per_atom": 31, "band_gap_eV": 0.0, "states_at_fermi_level_per_eV_per_atom": 0.12, "unenhanced_sommerfeld_coefficient_mJ_per_K2_per_mol_of_atoms": 0.28, "density_g_per_cm3": 6.35, "volume_Å3_per_atom": 13.32, "magnetic_order": "antiferromagnetic", "kind_of_order_is_decided_in_this_method": true, "net_moment_μB_per_formula_unit": 0.0, "dimensions_of_bonding": 3, "is_polar": false, "nearest_neighbours_Å": {"Fe–O": 1.83, "Cu–O": 1.86, "Y–O": 2.39, "Ba–O": 2.73}, "neighbours": {"Ba": "10 O at 2.73 to 2.98 Å", "Y": "8 O (4 at 2.39 and 4 at 2.40 Å) [YO₈ cube]", "Cu1": "4 O (2 at 1.86 and 2 at 1.93 Å) [CuO₄ square]", "Cu2 and Cu3": "5 O (4 at 1.93 to 1.94 and 1 at 2.33 to 2.38 Å) [CuO₅ square pyramid]", "Fe": "4 O (2 at 1.83 and 2 at 1.93 Å) [FeO₄ square]", "O1": "1 Fe at 1.93 Å, 1 Cu at 1.93 Å (Fe–O–Cu 180°) and 4 Ba at 2.90 Å", "O2, O3 and O6": "2 Cu at 1.93 to 1.94 Å (166 to 167° apart), 2 Y at 2.39 to 2.40 Å and 2 Ba at 2.96 to 2.98 Å", "O4": "1 Fe at 1.83 Å, 1 Cu at 2.38 Å (Fe–O–Cu 180°) and 4 Ba at 2.75 Å", "O5": "2 Cu at 1.86 and 2.33 Å (180° apart) and 4 Ba at 2.73 Å"}, "shortest_distances_of_other_pairs_Å": {"Y–Cu": 3.18, "Cu–Cu": 3.32, "Ba–Cu": 3.38, "Ba–Fe": 3.49, "Ba–Y": 3.68, "Ba–Ba": 3.83, "Y–Y": 3.83, "Fe–Fe": 3.83, "Cu–Fe": 3.86}, "lowest_mixture_of_other_formulas": [{"formula": "Ba2YCu4O8", "space_group": "Cmmm", "share_of_atoms": 0.577, "formation_energy_eV_per_atom": -1.978, "structure_is_from": "the Materials Project"}, {"formula": "BaYFeO4", "space_group": "Pnma", "share_of_atoms": 0.269, "formation_energy_eV_per_atom": -2.96, "structure_is_from": "the Materials Project"}, {"formula": "BaCuO2", "space_group": "Cmcm", "share_of_atoms": 0.154, "formation_energy_eV_per_atom": -1.938, "structure_is_from": "the Materials Project"}], "energy_above_that_mixture_meV_per_atom": 31}, "structure": {"cell": {"a": 7.714, "b": 23.426, "c": 3.833}, "sites": [["Ba", "8p", 0.2487, 0.4072, 0], ["Y", "4e", 0.25, 0.25, 0], ["Cu", "2c", 0.5, 0, 0.5], ["Cu", "4j", 0, 0.1795, 0.5], ["Cu", "4j", 0, 0.3214, 0.5], ["Fe", "2d", 0, 0, 0.5], ["O", "4h", 0.2497, 0, 0.5], ["O", "4i", 0, 0.1892, 0], ["O", "4i", 0, 0.3111, 0], ["O", "4j", 0, 0.0781, 0.5], ["O", "4j", 0, 0.4208, 0.5], ["O", "8q", 0.2499, 0.1892, 0.5]], "relaxed_in": "r²SCAN+U (U = 2.5 eV on Fe)", "before_relaxation": {"source": "a calculated one from the Materials Project", "space_group": "C2/m", "cell": {"a": 7.773, "b": 23.931, "c": 3.855, "beta": 90}, "sites": [["Ba", "8j", 0.2482, 0.0932, 0.9995], ["Y", "4e", 0.25, 0.25, 0], ["Cu", "2c", 0, 0, 0.5], ["Cu", "4h", 0, 0.179, 0.5], ["Cu", "4h", 0, 0.3208, 0.5], ["Fe", "2d", 0, 0.5, 0.5], ["O", "4g", 0, 0.1898, 0], ["O", "4g", 0, 0.3098, 0], ["O", "4h", 0, 0.0788, 0.5], ["O", "4h", 0, 0.4219, 0.5], ["O", "4i", 0.249, 0, 0.4388], ["O", "8j", 0.2498, 0.1901, 0.4991]]}}, "notes_on_the_results": {"notes": ["DFT reaches this structure both by itself and after a learned potential has taken the relaxation's first steps. No distortion of lower symmetry was looked for, except any that an order of spins or orbitals brings, so the crystal may be unstable against one.", "The crystal's relaxation began in space group C2/m with 26 atoms in the primitive cell, and ended within 0.03 Å of the higher symmetry of space group Cmmm.", "Through its 10 O, Ba shares faces with 4 Ba, 1 Y and 4 Cu, edges with 1 Ba, 2 Cu and 2 Fe, and corners with 6 Ba and 4 Y. Through its 8 O, Y shares faces with 2 Ba, edges with 4 Y and 8 Cu, and corners with 8 Ba. Through its 4 O, Cu1 shares edges with 8 Ba, and corners with 2 Cu (Cu–O–Cu 180°) and 2 Fe. Through its 5 O, Cu2 shares faces with 4 Ba, edges with 4 Y, and corners with 4 Cu (Cu–O–Cu 166 to 167°) and 1 Fe. Through its 5 O, Cu3 shares faces with 4 Ba, edges with 4 Y, and corners with 5 Cu (Cu–O–Cu 166 to 180°). Through its 4 O, Fe shares edges with 8 Ba, and corners with 4 Cu.", "The formation energy is relative to bcc Ba, hcp Y (ferromagnetic in r²SCAN, unlike the real metal; the moments lower that metal by about 40 meV per Y atom), fcc Cu, Fe's fitted energy and O₂'s fitted energy.", "No other structure of this formula was found to lie lower.", "Occupations of the d shells' natural orbitals, out of 1 for each spin, with U = 2.5 eV on Fe: Fe, majority 1.00 × 3, 0.95, 0.64 and minority 0.89, 0.32, 0.16, 0.13, 0.08.", "The electrons with a U may settle in several states, and this is the lowest that a search found in this cell.", "The crystal comes out as a metal with its U, which suits insulators: a U favours moments, and an order of charges or orbitals that would open a gap can be missed."]}, "run_times": {"relaxation_and_ground_state": ["The learned potential PET-OMat, first guess at the structure, which DFT may not use (26 atoms): 9 s on 4 vCPUs (Intel Xeon).", "r²SCAN+U single point, 5 runs (26 atoms, 24 k-points, spin-polarised): 25 to 68 s each on 4 vCPUs, summing to 4.0 min.", "r²SCAN+U single point, 46 runs (light settings): from 12 s (26 atoms, 72 k-points) to 2.1 min (52 atoms, 36 k-points, spin-polarised) on 16 vCPUs, summing to 28 min.", "r²SCAN+U search for the lowest filling of the orbitals, 2 runs (26 atoms, 10 k-points, spin-polarised, light settings): 2.6 to 9.4 min each on 4 vCPUs (Intel Xeon).", "r²SCAN+U search for the lowest filling of the orbitals (52 atoms, 6 k-points, spin-polarised, light settings): 41 s on 16 vCPUs (Intel Xeon).", "r²SCAN+U relaxation, 5 runs (spin-polarised): from 21 s (26 atoms, 48 k-points, 5 steps) to 4.5 min (52 atoms, 160 k-points, 4 steps) on 16 vCPUs (AMD EPYC), summing to 13 min.", "r²SCAN+U single point, 8 runs (52 atoms, 36 k-points, spin-polarised, light settings): 48 s to 3.0 min each on 16 vCPUs, summing to 10 min.", "r²SCAN+U single point with band energies (52 atoms, 160 k-points, bands at 94 k-points, spin-polarised): 3.8 min on 16 vCPUs (AMD EPYC).", "Together these used 16 vCPU-hours."]}}